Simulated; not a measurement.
{"formula": "Ba2Bi2S5", "space_group": "C2/m", "property": "band gap under pressure", "method": {"name": "r²SCAN+rVV10, from cells of slightly less and more volume with the shape and atoms relaxed, at 0 K", "program": "dft", "known_error": "In our tests of r²SCAN on nine mostly stiff crystals without moments, the gap's dE/d ln V was on average 1.0 eV from the measured one and its dE/dP 7 meV per GPa, though a soft crystal's error per GPa can be many times that."}, "notes": ["The slopes leave out spin–orbit coupling, which can change them.", "The remaining notes are on the crystal's structure and ground state.", "Without spin–orbit coupling, the gap in r²SCAN+rVV10 of a compound of Pb, Bi or Po can be far wider than the real one, as it is in PbTe and Bi₂Te₃.", "With spin–orbit coupling a gap in r²SCAN+rVV10 is usually too narrow, so it needn't be nearer the real one than the gap without."], "caution": "Some of these results are doubtful; see the notes after them.", "values": {"gap_slope_with_pressure_meV_per_GPa": -44.3, "gap_slope_with_log_volume_eV": 2.3, "least_direct_gap_slope_with_log_volume_eV": 0.79, "hydrostatic_bulk_modulus_GPa": 51.9}, "structure": {"cell": {"a": 14.515, "b": 5.364, "c": 8.436, "beta": 125.01}, "sites": [["Ba", "4i", 0.3808, 0, 0.7336], ["Bi", "4i", 0.1113, 0, 0.8082], ["S", "2a", 0, 0, 0], ["S", "4i", 0.122, 0, 0.492], ["S", "4i", 0.3553, 0, 0.0918]], "relaxed_in": "r²SCAN+rVV10", "starting_structure": "a calculated one from the Alexandria database"}, "ground_state": {"method": "r²SCAN+rVV10", "program": "dft", "energy_above_hull_meV_per_atom": 90, "band_gap_eV": 1.65, "band_gap_with_spin_orbit_eV": 1.06, "magnetic_order": "none"}, "notes_on_the_results": {"notes": ["With 2% less and more volume (steps of 0.02 in ln V), and the shape and atoms relaxed, the pressure changes by +1.08 and −1.00 GPa, which is a bulk modulus of 51.9 GPa. Each 1% of volume changes a by 0.38%, b by 0.20% and c by 0.49%, and the angles too.", "The r²SCAN+rVV10 gap changes by −48 meV when squeezed and by +44 meV when stretched, so dE/d ln V is 2.30 eV and dE/dP is −44.3 meV per GPa.", "The least direct gap changes by −15 meV when squeezed and by +17 meV when stretched, so its dE/d ln V is 0.79 eV and its dE/dP is −15.3 meV per GPa.", "A slope of under 1 eV in the volume is within the method's error, so even its sign is unsure."]}, "run_times": {"this_property": ["r²SCAN+rVV10 relaxation in a fixed cell, 9 runs (9 atoms, 180 k-points): from 10 s (3 steps) to 18 s (5 steps) on 16 vCPUs (AMD EPYC), summing to 2.3 min.", "r²SCAN+rVV10 single point with band energies, 3 runs (9 atoms, 45 k-points, bands at 52 k-points): 5 to 7 s each on 16 vCPUs (AMD EPYC), summing to 18 s.", "Together these used 41 vCPU-minutes."]}}